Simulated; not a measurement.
{"formula": "BiCu2Se3", "space_group": "C2/m", "property": "relaxed structure and formation energy", "method": {"name": "r²SCAN+rVV10", "program": "dft"}, "notes": ["A learned potential took the relaxation's first steps, and DFT finished it. No distortion of lower symmetry was looked for, except any that an order of spins or orbitals brings, so the crystal may be unstable against one.", "The values with spin–orbit coupling rest on a further run, with no atom moved. All the others leave it out. In our tests on four compounds of Pb, formation energies lay 0.12 eV per atom below measured enthalpies on average without the coupling, and 0.03 below with it.", "The hull is built from a list of measured and predicted phases of these elements, in the same method. Most of those were relaxed by a learned potential and then loosely by DFT, which in a few left the potential's cell as it was.", "In our tests the cohesive energies of 22 transition metals missed by 0.4 eV per atom on average, and a compound carries its elements' errors in proportion.", "Without spin–orbit coupling, which lowers free atoms of Tl, Pb, Bi and Po, the cohesive energy is too high.", "The states at the Fermi level are averaged over about 0.1 eV.", "A label such as Cu1 counts that element's sites, in the structure's order.", "The formation energy is relative to rhombohedral Bi, fcc Cu and trigonal Se.", "Our list of phases has no other structure of this formula, so none was compared."], "structure": {"cell": {"a": 22.09, "b": 3.947, "c": 6.632, "beta": 106.15}, "sites": [["Bi", "4i", 0.138, 0, 0.448], ["Cu", "4i", 0.2166, 0, 0.8946], ["Cu", "4i", 0.4499, 0, 0.3504], ["Se", "4i", 0.1009, 0, 0.8255], ["Se", "4i", 0.2557, 0, 0.2731], ["Se", "4i", 0.4508, 0, 0.7365]], "relaxed_in": "r²SCAN+rVV10", "before_relaxation": {"source": "a calculated one from the Alexandria database", "space_group": "C2/m", "cell": {"a": 21.627, "b": 3.976, "c": 7.279, "beta": 105.42}, "sites": [["Bi", "4i", 0.1447, 0, 0.4793], ["Cu", "4i", 0.218, 0, 0.9018], ["Cu", "4i", 0.4506, 0, 0.3544], ["Se", "4i", 0.0985, 0, 0.812], ["Se", "4i", 0.2499, 0, 0.253], ["Se", "4i", 0.4435, 0, 0.7079]]}}, "values": {"formation_energy_eV_per_atom": -0.19, "energy_above_hull_meV_per_atom": 100, "cohesive_energy_eV_per_atom": 3.34, "band_gap_eV": 0.0, "states_at_fermi_level_per_eV_per_atom": 0.68, "unenhanced_sommerfeld_coefficient_mJ_per_K2_per_mol_of_atoms": 1.6, "density_g_per_cm3": 6.85, "volume_Å3_per_atom": 23.14, "magnetic_order": "none", "formation_energy_with_spin_orbit_eV_per_atom": -0.152, "band_gap_with_spin_orbit_eV": 0.0, "states_at_fermi_level_with_spin_orbit_per_eV_per_atom": 0.64, "dimensions_of_bonding": 3, "is_polar": false, "nearest_neighbours_Å": {"Cu–Se": 2.41, "Bi–Se": 2.81}, "neighbours": {"Bi": "6 Se at 2.81 to 3.23 Å and 3 Cu (1 at 2.99 and 2 at 3.30 Å)", "Cu1": "4 Se (1 at 2.42, 2 at 2.43 and 1 at 2.47 Å), 2 Cu at 2.62 Å and 1 Bi at 2.99 Å [CuSe₄ tetrahedron, angles 104 to 114°]", "Cu2": "4 Se (2 at 2.41, 1 at 2.42 and 1 at 2.55 Å), 1 Cu at 2.53 Å and 2 Bi at 3.30 Å [CuSe₄ tetrahedron, angles 102 to 119°]", "Se1": "3 Cu (2 at 2.41 and 1 at 2.47 Å) and 1 Bi at 2.84 Å", "Se2": "3 Cu (1 at 2.42 and 2 at 2.43 Å) and 3 Bi (1 at 3.13 and 2 at 3.23 Å)", "Se3": "2 Cu at 2.42 and 2.55 Å (61° apart) and 2 Bi at 2.81 Å"}, "shortest_distances_of_other_pairs_Å": {"Bi–Bi": 3.95}, "lowest_mixture_of_other_formulas": [{"formula": "Bi2Se3", "space_group": "R-3m", "share_of_atoms": 0.417, "formation_energy_eV_per_atom": -0.439, "structure_is_from": "the Materials Project"}, {"formula": "Cu3Se2", "space_group": "P-42_1m", "share_of_atoms": 0.417, "formation_energy_eV_per_atom": -0.182, "structure_is_from": "the Materials Project"}, {"formula": "CuSe", "space_group": "P-3m1", "share_of_atoms": 0.167, "formation_energy_eV_per_atom": -0.189, "structure_is_from": "our own calculations"}], "energy_above_that_mixture_meV_per_atom": 100}, "notes_on_the_results": {"notes": ["Through its 6 Se, Bi shares a face with 1 Cu, edges with 4 Bi and 2 Cu, and corners with 9 Cu. Through its 4 Se, Cu1 shares a face with 1 Bi, edges with 2 Cu, and corners with 7 Bi and 4 Cu (Cu–Se–Cu 109 to 114°). Through its 4 Se, Cu2 shares edges with 2 Bi and 1 Cu, and corners with 2 Bi and 4 Cu (Cu–Se–Cu 110 to 114°).", "No lower state came from starting with parallel or opposed spins."], "on_the_method": {"known_error": "On compounds with a large volume per atom in our tests, it missed measured formation enthalpies by 0.06 eV per atom and volumes by 1.7% on average. Its competing phases and elements may have used any of our builds. Put on one zero, their energies agreed within 0.13 meV per atom in nine of ten, but about one magnetic run in fifty ended in another state."}}, "run_times": {"relaxation_and_ground_state": ["The learned potential PET-MAD, first guess at the structure, which DFT may not use (12 atoms): 14 s on 4 vCPUs (AMD EPYC).", "r²SCAN+rVV10 single point (12 atoms, 36 k-points, spin-polarised): 40 s on 4 vCPUs (Intel Xeon).", "r²SCAN+rVV10 single point, 10 runs: from 15 s (12 atoms, 120 k-points, spin-polarised, light settings) to 44 s (24 atoms, 60 k-points, spin-polarised, light settings) on 16 vCPUs (Intel Xeon), summing to 4.0 min.", "r²SCAN+rVV10 relaxation, 2 runs (12 atoms): 21 s (160 k-points, 3 steps) and 48 s (150 k-points, 11 steps) on 16 vCPUs (Intel Xeon).", "r²SCAN+rVV10 single point with band energies (12 atoms, 160 k-points, bands at 240 k-points): 41 s on 16 vCPUs (Intel Xeon).", "r²SCAN+rVV10 single point with density of states (12 atoms, 100 k-points, 800-point k-mesh for the density of states): 34 s on 16 vCPUs (Intel Xeon).", "r²SCAN+rVV10+SOC single point with density of states (12 atoms, 100 k-points, 800-point k-mesh for the density of states): 82 s on 16 vCPUs (Intel Xeon).", "Together these used 2.1 vCPU-hours."]}}